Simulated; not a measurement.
{"formula": "Sr2YTcO6", "space_group": "P2_1/c", "property": "effective masses", "method": {"name": "r²SCAN without spin–orbit coupling or phonons, as the bare bands' conductivity masses, averaged over each edge's carriers at 300 K", "program": "The DFT code and BoltzTraP2 26.3.1", "known_error": "Our tests don't cover masses that fail their checks, or that are from a gap under 0.1 eV."}, "notes": ["Carrier masses, by BoltzTraP2 on the DFT code's bands in r²SCAN without spin–orbit coupling, whose gap is 0.08 eV. They are averaged over the carriers in all of a band edge's valleys at 300 K, with one relaxation time. Below, k is in the reciprocal axes of the conventional cell. The figures in these notes are only a guide, and aren't given as values.", "Values are capped at 50 mₑ. A heavier mass is only rough, and the interpolation's noise can make it far too light.", "The remaining notes are on the crystal's structure and ground state.", "r²SCAN can choose the wrong magnetic order, or give one to a crystal that really has none."], "caution": "Some of these results are doubtful; see the notes after them.", "values": {"electron_mass_mₑ": null, "hole_mass_mₑ": null}, "structure": {"cell": {"a": 5.8, "b": 5.836, "c": 9.978, "beta": 125.41}, "sites": [["Sr", "4e", 0.26, 0.0331, 0.7498], ["Y", "2a", 0, 0, 0], ["Tc", "2d", 0.5, 0, 0.5], ["O", "4e", 0.1932, 0.0168, 0.2683], ["O", "4e", 0.2721, 0.7057, 0.0416], ["O", "4e", 0.3427, 0.2347, 0.041]], "relaxed_in": "r²SCAN", "starting_structure": "a calculated one from the Alexandria database"}, "ground_state": {"method": "r²SCAN", "program": "dft", "energy_above_hull_meV_per_atom": 0, "magnetic_order": "ferromagnetic", "kind_of_order_is_decided_in_this_method": false}, "notes_on_the_results": {"notes": ["Electrons, whose edge lies at the zone-boundary point k = (0.5, 0.5, 0): 1.58 mₑ at 5° from the normal to the ab plane, 7.16 at 5° from a and 8.83 along b, with a harmonic mean of 3.39. Their density-of-states mass, that of one band with both spins which would hold as many carriers as all their valleys do, is 5.36 mₑ. Two bands of one spin meet at the edge, to within 5 meV. The other spin's edge lies about 0.65 eV higher.", "Holes, whose edge lies at the zone-boundary point k = (0.5, 0.5, 0): 1.98 mₑ along b, 2.49 along a and 69 normal to the ab plane, with a harmonic mean of 3.26. Their density-of-states mass, that of one band with both spins which would hold as many carriers as all their valleys do, is 4.51 mₑ. Two bands of one spin meet at the edge, to within 5 meV. The other spin's edge lies about 1.75 eV lower.", "With a gap under 0.1 eV the masses are unsure, since a slight error in the levels could close it, or change a light mass greatly.", "The remaining notes are on the crystal's structure and ground state.", "The magnetic order is undecided, since the lowest states are too close to rank with confidence.", "Without a U, the gap in r²SCAN of a compound with moments on an open d shell can be several times too narrow."]}, "run_times": {"this_property": ["r²SCAN single point with band energies, 7 runs (20 atoms, 360 k-points, spin-polarised): from 26 s (bands at 20 k-points) to 91 s (bands at 282 k-points) on 16 vCPUs, summing to 5.5 min.", "BoltzTraP2, band interpolation and Boltzmann transport (20 atoms, 6 bands, 595 irreducible k-points): 44 s on 4 vCPUs (AMD EPYC).", "Together these used 92 vCPU-minutes."]}}